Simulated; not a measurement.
{"formula": "Ag2ZnSiS4", "space_group": "Pmn2_1", "property": "point defect", "of": {"defect": "interstitial H"}, "method": {"name": "r²SCAN supercell at one k-point, searched from several starting structures in PBEsol, corrected for its size, and set against HSE06's band edges", "program": "VASP 6.6.1, with our DFT code for the band edges and the permittivity, and pydefect 0.10.1 for the correction", "known_error": "Hydrogen's levels were 0.07 eV from measured ones on average in eight semiconductors; formation energies were 0.5 eV off for Schottky and Frenkel pairs, nearly all in halides, and a like calculation of neutral oxygen vacancies was 0.8 eV off."}, "notes": ["Charges from +1 to −1 were calculated, in a supercell of 48 atoms whose images lie 9.5 Å apart. There, at one mean-value k-point, away from Γ, VASP relaxed twelve defect structures with PBEsol, and then, with r²SCAN, the best at each charge that the defect held. A relaxation stops, often at its first step in the second functional, once it is predicted to gain under 4 meV more in the first or 8 meV in the second, and that gain is counted. One that runs out of steps may have up to 50 meV left. The size correction (after Kumagai and Oba) uses a static permittivity of 7.9 to 8.8 by axis.", "H₂ is taken as no richer than at 1000 K and 1 bar, and all else is at 0 K. Steam and hydrogen's other gaseous compounds are counted only as solids at 0 K, so in a crystal that hydrogen reduces easily the true formation energy is higher.", "Only its likeliest places were calculated, so a lower one may have been missed. Only the nearest neighbours are listed, so longer bonds may be left out. HSE06 often makes so wide a gap too narrow, by a few tenths of an eV or, in the widest, by over 2 eV, so levels may lie further from one edge or both than is given, and one just inside the true gap may be missed. The edges' error also passes into the formation energies of charged states, and of those with a shallow or localised carrier.", "The remaining notes are on the crystal's structure and ground state.", "r²SCAN puts Cu's and Ag's filled d levels too high, so such a compound's gap is typically 0.6 to 1.1 eV too narrow, and can close."], "caution": "Some of these results are doubtful; see the notes after them.", "structure": {"cell": {"a": 7.321, "b": 7.045, "c": 6.444}, "sites": [["Ag", "4b", 0.2395, 0.1662, 0], ["Zn", "2a", 0, 0.3614, 0.4809], ["Si", "2a", 0, 0.6637, 0.9849], ["S", "2a", 0, 0.3909, 0.8452], ["S", "2a", 0, 0.6522, 0.3152], ["S", "4b", 0.2387, 0.8196, 0.8904]], "relaxed_in": "r²SCAN", "starting_structure": "a calculated one from the Open Quantum Materials Database"}, "values": {"host_band_gap_eV": 2.54, "stable_charges": [1, -1], "transition_levels": [{"charges": "+1/-1", "above_valence_band_eV": 1.56, "below_conduction_band_eV": 0.98}], "formation_energy_with_fermi_level_at_valence_band_top_eV": {"+1": 0.34, "-1": 3.46}, "formation_energy_with_fermi_level_in_mid_gap_eV": 1.61, "growth_for_these_energies": {"favours_the_defect": "most", "chemical_potentials_from_elements_at_0_K_eV": {"H": -0.71}, "in_equilibrium_with": ["H₂ gas at 1000 K and 1 bar"]}}, "ground_state": {"method": "r²SCAN", "program": "our DFT code", "energy_above_hull_meV_per_atom": 14, "magnetic_order": "none"}, "notes_on_the_results": {"notes": ["Aligned by the mean electrostatic potential, HSE06's valence-band top lies 0.50 eV below r²SCAN's, and its conduction-band bottom 0.20 eV above r²SCAN's, whose gap is 1.84 eV with the supercell's settings. Unless it is said below, a deep level stays put while those edges move, so its depth changes by that edge's shift.", "The level (+1/−1) takes more than one electron at once (negative U), and there the charge 0 lies 0.78 eV higher with its electron self-trapped (and its self-interaction taken out).", "At a charge of +1, it has 1 S at 1.37 Å, and one Ag atom has moved 0.9 Å away from it. At a charge of −1, it has 1 Si at 1.48 Å.", "These further numbers aren't settled. The distortion that traps the electron costs 0.97 eV, so that its light would peak at 1.37 eV.", "With the Fermi level at the valence-band top, the formation energy is 2.68 eV at a charge of 0. By these runs that charge is never stable.", "The remaining notes are on the crystal's structure and ground state.", "The crystal lies 14 meV per atom above another structure of this formula, one from the Materials Project in space group Pc."]}, "run_times": {"this_property": ["Our DFT code, r²SCAN single point (16 atoms, 36 k-points): 12 s on 4 vCPUs (AMD EPYC).", "Our DFT code, HSE06 single point (16 atoms, 36 k-points): 84 s on 16 vCPUs (AMD EPYC).", "Our DFT code, r²SCAN single point with band energies (16 atoms, 54 k-points, bands at 4 k-points): 16 s on 4 vCPUs (AMD EPYC).", "Our DFT code, r²SCAN DFPT Γ-point phonons, permittivity and Born charges with their ground state (16 atoms, 48 k-points, 150-point k-mesh for the density and further k-points of its own for the field's response): 2.2 min on 16 vCPUs (AMD EPYC).", "pydefect, finite-size charge corrections, 18 runs: 1 to 3 s each on 4 vCPUs, summing to 39 s.", "Its runs, timed or not, include those on the perfect crystal, and any on an element, but not those behind its hull of competing phases."]}}